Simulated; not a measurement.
{"formula": "YSc2Se", "space_group": "Cmcm", "property": "magnetic moments under pressure", "method": {"name": "r²SCAN, from cells of slightly less and more volume with the shape and atoms relaxed, at 0 K", "program": "dft", "known_error": "In our tests of r²SCAN on three strongly magnetic metals, the net moment's fall with pressure was within 12% of the measured one in two of them, but three times too small in YFe₂, and in 29 crystals whose d ln m/d ln V was 1 or more, another meta-GGA found no magnetic order in half, and typically differed by a factor of two in the rest."}, "caution": "The crystal's structure or ground state is in some doubt; see the notes after the results.", "structure": {"cell": {"a": 3.783, "b": 11.133, "c": 8.796}, "sites": [["Y", "4c", 0, 0.0587, 0.25], ["Sc", "8f", 0, 0.3579, 0.045], ["Se", "4c", 0, 0.7669, 0.25]], "relaxed_in": "r²SCAN", "starting_structure": "a calculated one from the Alexandria database"}, "values": {"log_moment_slope_with_log_volume": -0.11, "hydrostatic_bulk_modulus_GPa": 68.4}, "ground_state": {"method": "r²SCAN", "program": "dft", "energy_above_hull_meV_per_atom": 102, "magnetic_order": "ferromagnetic", "kind_of_order_is_decided_in_this_method": false}, "notes_on_the_results": {"notes": ["With 2% less and more volume (steps of 0.02 in ln V), and the shape and atoms relaxed, in the same magnetic order, the pressure changes by +1.42 and −1.31 GPa, which is a bulk modulus of 68.4 GPa. Each 1% of volume changes a by 0.26%, b by 0.35% and c by 0.39%.", "The integral of the spin density's size, which is 0.24 μB per atom, changes by +0.20% when squeezed and by −0.25% when stretched, so d ln m/d ln V is −0.11. The net moment changes by +0.004 and −0.005 μB per formula unit.", "The remaining notes are on the crystal's structure and ground state.", "The magnetic order is undecided, since a rougher run with opposed spins, which are slight within the atomic spheres, ended near or below parallel spins and wasn't followed up. DFT often gives a metal weak moments that the real one lacks, so this one's may not be real."]}, "run_times": {"this_property": ["r²SCAN relaxation in a fixed cell, 6 runs (8 atoms, 600 k-points, spin-polarised): from 29 s (2 steps) to 90 s (4 steps) on 16 vCPUs (Intel Xeon), summing to 5.7 min."]}}